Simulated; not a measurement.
{"title": "A matched pair for the selective deposition of Ru: Ru(tmm)(CO)₃, with BuSH as the inhibitor, on Cu(100) and on SiO₂", "precursor": "Ru(tmm)(CO)₃ [tricarbonyl(trimethylenemethane)ruthenium]", "inhibitor": "BuSH [butanethiol]", "series": ["Selective deposition: Ru(tmm)(CO)₃ [tricarbonyl(trimethylenemethane)ruthenium], after BuSH [butanethiol], on two surfaces. The first is each member in turn, and the second is amorphous SiO₂ with 4.1 OH per nm²"], "method": "Plane-wave PAW DFT, on periodic slabs. Learned potentials quenched any glass and proposed the poses and paths, and r²SCAN+rVV10 refined the lowest, so it gives the structures, bond lengths and charges. The other functionals' energies are single points on those structures, with hybrids only where the slab has a gap. A lower pose or path may exist, and only a few sorts of first reaction were searched. On a layer those were up to three sorts at what is left of the surface, and one attack on the inhibitor.", "known_errors": "Such calculations failed our test of whether they predict a measured selectivity. A kinetic rule, which we fixed beforehand, turned their energies into a call of growth on one surface, on the other, or with no selectivity. It was right for 22 of 50 published cases (44%), where always saying “no selectivity” is right for 25. Of the 25 selective cases it got 6 and had 3 backwards, and it called 9 of the other 25 selective. Where all the functionals agreed it was right for 19 of 38. On 24 further cases it got 11, as does that same guess. This tests the slabs, the energies and that rule together, and says nothing of any one energy's accuracy. The simpler comparisons of rates that are given here weren't tested themselves, and neither they nor the methods' agreement should be read as a forecast of whether or where a film grows. Each surface is one small, ideal patch, which is taken to stay as it is. A rate is that of the most reactive site that was found, however scarce, so a face with few such sites can seem as reactive as one with many. Steps, grain boundaries, dirt, later reactions, the precursor's decomposition in the gas and the growth of nuclei are left out, so a ratio of first steps' rates isn't a film's selectivity. This method's transition states missed our check against measurements: r²SCAN+rVV10 put 18 of 19, mostly of small molecules on silicon and metals, lower against the gas than experiments do, and was off by 0.38 eV on average (76% of their mean size, or 3.7 decades in a rate at 250 °C), and rev-vdW-DF2 by 0.30 eV (59%). A second check judged r²SCAN+rVV10's mean errors by pass marks that we fixed beforehand. Its measurements are mostly of small molecules, and its desorptions mostly of weakly bound ones, near 200 K. The 55 free-energy barriers to desorption from metals were 22% off, mostly too high, which passes, but is no better than guessing one value for all (rev-vdW-DF2 was 30% off, mostly too low, and misses). Without Au and Ag r²SCAN+rVV10's error is 32%, which would miss. The 31 on bare oxides and graphite were 18% off, which passes (rev-vdW-DF2 was 29% off, and misses). The 20 prefactors of desorption were 1.5 decades off, mostly too high, which only just passes, but is no better than guessing one value for all. The 16 free-energy barriers to a first reaction on metals were 26% off, mostly too low, which misses (rev-vdW-DF2 was 26% off, mostly too low, and misses). The 14 free-energy barriers to a layer's decomposition on metals were 51% off, mostly too high, which misses, and is no better than guessing one value for all (rev-vdW-DF2 was 50% off, and misses). The worst was four times too high, in a perfect layer that left its fragments no free site, and 3 more layers gave no value. The 10 chances that a precursor reacts at a collision were 4.2 decades off, too high in 8, which misses, and is no better than guessing one value for all (rev-vdW-DF2 was 4.0 decades off, too high in 8, and misses). About half of those references are our estimates from the dose that saturates a face, whereas the calculation is for its best site. The 12 chances that H₂ or CH₄ reacts at a collision with a metal were 1.6 decades off, too high in 12, which passes (rev-vdW-DF2 was 1.0 decades off, too high in 10, and passes). The 43 full layers' densities were 27% off, which misses. On metals the outcome was right for 42 of 43 molecules that react on heating, and 18 of 27 that leave whole, which misses. Another 5 of its slowest cases hadn't ended. No rate was checked for a precursor of Mo, Ru or Hf, on a native oxide, or for any precursor on a layer. The SiO₂ slab isn't in its lowest form. The values here count from the slab as it was prepared, unless they say otherwise.", "definitions": "Energies are electronic ones, in eV, with no zero-point term. A binding energy, a top and a reaction energy count from the surface and the molecule apart, and are negative where they lie lower. A reaction's top is its highest saddle, or what stands in for one, and its products may lie higher still. Its barrier is that top above the whole molecule's bound state, as it's given. No barrier was searched between that state and the gas or a path's start, so the desorption barrier is taken as the binding's size. A reaction's values are those of the site where its path was followed, and its product may lie lower at another. A table of the fastest reaction's rates takes each method's own fastest at each temperature. But on a layer each reaction's way in from the gas was followed too, and gives the top where it's the harder step. A layer's loss counts from the intact layer, with any co-reactant apart. It's that of one of the better-held molecules, so a weaker one may go sooner, and the last ones later. A method that has no value for it is given r²SCAN+rVV10's in the fates. Those and the uptakes are a freshly dosed layer's, before any co-reactant. A star marks what is bound to the surface, and ·H a molecule or ligand that has taken up a hydrogen.", "rates": {"about": "Rates are by transition-state theory, from each named method's energies on r²SCAN+rVV10's structures, with a value for each temperature. The spread is the range of the methods' logarithms. rev-vdW-DF2 and optB88-vdW are close kin, so their agreement shows little. Gases are ideal, with their translation, rigid rotation, symmetry number and spin. Calculated vibrations are r²SCAN+rVV10's harmonic ones, of the whole molecule and of the surface's light atoms that it engages. A small imaginary one counts as real, and any under 50 cm⁻¹ is raised to that. Vibrations from the clean face are r²SCAN+rVV10's harmonic ones for the same sort of state without the inhibitor, so they leave out any entropy that crowding takes. Estimated vibrations come from a rule of ours, which turns a gas's rigid motions into soft vibrations and is fitted to calculated ones, so their prefactors are only typical ones. On 919 calculated states, most of them outside that fit, it misses the free energy's thermal part by 12% on average (about 13-fold in a rate at 280 °C), and by far more with bulky ligands, so it's shifted to match a like calculated state where there is one. For a bulky precursor that is bonded or reacting on an insulator's layer, that shift instead comes from fits of ours to how tightly its structure is held, made on about 4,000 calculated states. With each face left out in turn, they miss those states' thermal part by 5% on average (about threefold in a rate at 250 °C). They're less sure in the most crowded states, and at a top that is no saddle. On a conductor's layer the same fits are used, and are less sure, since they were made on insulators. They're corrected there by half of their mean miss on the clean face, for that precursor or else for others. Every site is taken to cover 0.2 nm², to match the calculated one, to ignore its neighbours and to trap each molecule that strikes it while it's empty. Desorption follows from that by detailed balance. “At once” marks a constant over kT/h, about 10¹³ s⁻¹, where this theory fails and no spread is given. A reaction's rate is how fast an unreacted site is converted for good, if that were its only reaction. A product can fall back until its by-product leaves, or until a further step uses it up, which is assumed to take a second. Only the time that a site spends unreacted is counted, so a rate can exceed that step's. A layer's group that leaves as a molecule counts as lost only once it's in the gas. An H atom that splits off an arriving molecule on a metal is assumed not to return. The rate includes the wait for a molecule, so it can't exceed the collisions, and methods that all reach that limit may still differ on the barrier. Tunnelling, other conformers and a weakly bound molecule's free gliding are left out, so the spread isn't the whole error. These are single steps on an ideal face, and not rates of growth.", "celsius": [150, 250, 350], "pressures_Pa": {"precursor": 10, "inhibitor": 100}}, "surfaces": {"Cu(100)": {"is": "bare Cu(100)", "work_function_eV": {"r²SCAN+rVV10": 4.66}}, "SiO₂": {"is": "amorphous SiO₂ with 4.1 OH per nm²", "note": "This is one patch of 1.5 nm² of one glass, whose sites differ from each other and from other patches'. It has strained small rings, and hollows about 5 Å deep.", "its_form_here": "These are the values of another form of the surface, 0.02 eV below the prepared one in r²SCAN+rVV10, to which it relaxed once a molecule was taken off.", "slab's_band_edges_from_the_vacuum_eV": {"r²SCAN+rVV10": {"highest_filled": -7.92, "lowest_empty": -1.73}, "HSE06-D3(BJ)": {"highest_filled": -8.86, "lowest_empty": -1.55}}}}, "precursor_on_the_clean_surfaces": {"Cu(100)": {"cell": "1.01 nm², 64 atoms before the gas, 4×4 k-points and 540 eV", "doubts": ["Some of these results are doubtful; see the notes after them."], "whole_molecule": {"held_by": "6 bonds between its C and the face's Cu and 4 bonds between its Ru and the face's Cu", "shortest_distances_Å": {"its C to the face's Cu": 2.05, "its Ru to the face's Cu": 2.58}, "its_most_stretched_bond": "Ru–C, by 119%", "bader_charge_of_the_bound_molecule_e": -0.93, "binding_energy_eV": {"r²SCAN+rVV10": -2.06, "rev-vdW-DF2": -1.32, "optB88-vdW": -1.36, "spread": "0.74 eV (36%)"}, "vibrations": "calculated", "desorption": {"log10_prefactor_per_second_at_250_C": 17.4, "log10_rate_constant_per_second": {"r²SCAN+rVV10": [-7.3, -2.6, 0.6], "rev-vdW-DF2": [1.4, 4.5, 6.6], "optB88-vdW": [4.2, 6.3]}}}, "fastest_reaction_by_r²SCAN+rVV10_at_250_C": {"equation": "Ru(tmm)(CO)₃ → Ru(tmm)(CO)₂* + CO*", "doubts": ["Some of these results are doubtful; see the notes after them."], "sort": "scission of its Ru–CO bond", "lengths_at_its_top_Å": {"Ru–C, parting": 2.69}, "bader_charge_of_the_gas's_atoms_at_its_end_e": -0.61, "barrier_eV": {"r²SCAN+rVV10": 0.82, "rev-vdW-DF2": 0.83, "optB88-vdW": 0.89, "spread": "0.07 eV (9%)"}, "top_eV": {"r²SCAN+rVV10": -1.24, "rev-vdW-DF2": -0.5, "optB88-vdW": -0.47, "spread": "0.77 eV (62%)"}, "reaction_energy_eV": {"r²SCAN+rVV10": -2.16, "rev-vdW-DF2": -1.47, "optB88-vdW": -1.5, "spread": "0.69 eV (32%)"}, "vibrations": "calculated", "log10_prefactor_per_second_at_250_C": 12.6, "notes_on_the_results": {"doubts": ["By r²SCAN+rVV10 at 250 °C its product mostly falls back, so its rate rests on the assumed further step, and would be higher if that is quicker, as when its parts move apart on the metal or one of them desorbs.", "Its reaction energy is that of a lower form of the product, to which no way was calculated."]}}, "other_reactions": [{"equation": "Ru(tmm)(CO)₃ → C₇H₅O₃Ru* + H*, by C–H scission", "r²SCAN+rVV10": {"reaction_energy_eV": -0.92}}], "notes_on_the_results": {"doubts": ["The bound molecule has a bond far longer than in the gas (Ru–C, by 119%), so it's only loosely called whole. Its binding, and the barriers that count from it, are those of a molecule that has already opened or partly come apart."]}}, "SiO₂": {"cell": "1.45 nm², 101 atoms before the gas, 1×1 k-points and 540 eV", "whole_molecule": {"held_by": "1 hydrogen bond between its O and the face's H", "shortest_distances_Å": {"its O to the face's H": 2.04}, "bader_charge_of_the_bound_molecule_e": 0.04, "binding_energy_eV": {"r²SCAN+rVV10": -0.86, "rev-vdW-DF2": -0.73, "optB88-vdW": -1.06, "HSE06-D3(BJ)": -0.93, "ωB97M-V": -0.89, "spread": "0.33 eV (38%)"}, "vibrations": "calculated", "desorption": {"log10_prefactor_per_second_at_250_C": 17.6, "log10_rate_constant_per_second": {"r²SCAN+rVV10": [8.8, 10.5, 11.6], "rev-vdW-DF2": [10.3, 11.7, 12.7], "optB88-vdW": [6.3, 8.5, 9.9], "HSE06-D3(BJ)": [7.9, 9.8, 11.0], "ωB97M-V": [8.4, 11.4]}}}, "fastest_reaction_by_r²SCAN+rVV10_at_250_C": {"equation": "O–H* + Ru(tmm)(CO)₃ → O–Ru(CO)₃(tmm·H)*", "doubts": ["Some of these results are doubtful; see the notes after them."], "sort": "addition of the face's O–H to its tmm ligand and its Ru", "lengths_at_its_top_Å": {"O–H, parting": 1.51, "H–C, forming": 1.3, "Ru–O, forming": 3.41}, "bader_charge_of_the_gas's_atoms_at_its_end_e": 0.73, "barrier_eV": {"r²SCAN+rVV10": 1.03, "rev-vdW-DF2": 0.96, "optB88-vdW": 0.96, "HSE06-D3(BJ)": 1.05, "ωB97M-V": 1.02, "spread": "0.09 eV (9%)"}, "top_eV": {"r²SCAN+rVV10": 0.17, "rev-vdW-DF2": 0.24, "optB88-vdW": -0.1, "HSE06-D3(BJ)": 0.12, "ωB97M-V": 0.13, "spread": "0.34 eV (200%)"}, "reaction_energy_eV": {"r²SCAN+rVV10": -1.23, "rev-vdW-DF2": -1.05, "optB88-vdW": -1.39, "HSE06-D3(BJ)": -1.19, "ωB97M-V": -1.33, "spread": "0.34 eV (28%)"}, "vibrations": "calculated", "log10_prefactor_per_second_at_250_C": 12.0, "notes_on_the_results": {"doubts": ["By r²SCAN+rVV10 at 250 °C its product mostly falls back, so its rate rests on the assumed further step, and would be higher if that is quicker.", "Its reaction energy is that of a lower form of the product, to which no way was calculated."]}}, "other_reactions": [{"equation": "Ru(tmm)(CO)₃ → Ru(tmm)(CO)₂* + CO", "doubts": ["Some of these results are doubtful; see the notes after them."], "r²SCAN+rVV10": {"reaction_energy_with_the_by_product_in_the_gas_eV": 0.93}, "notes_on_the_results": {"doubts": ["Its saddle is very loose, or another motion's."]}}]}}, "inhibitor_on_the_clean_surfaces": {"Cu(100)": {"cell": "1.01 nm², 64 atoms before the gas, 4×4 k-points and 510 eV", "whole_molecule": {"held_by": "1 bond between its S and the face's Cu", "bader_charge_of_the_bound_molecule_e": 0.03, "binding_energy_eV": {"r²SCAN+rVV10": -1.25, "rev-vdW-DF2": -0.99, "optB88-vdW": -1.08, "spread": "0.26 eV (21%)"}, "vibrations": "calculated", "desorption": {"log10_prefactor_per_second_at_250_C": 17.3, "log10_rate_constant_per_second": {"r²SCAN+rVV10": [3.2, 5.9, 7.8], "rev-vdW-DF2": [6.3, 8.4, 9.8], "optB88-vdW": [5.2, 7.5, 9.1], "spread": [3.1, 2.5, 2.0]}}}, "fastest_reaction_by_r²SCAN+rVV10_at_250_C": {"equation": "BuSH → SBu* + H*, by S–H scission", "doubts": ["Some of these results are doubtful; see the notes after them."], "sort": "scission of its S–H bond", "lengths_at_its_top_Å": {"S–H, parting": 1.65}, "bader_charge_of_the_gas's_atoms_at_its_end_e": -0.73, "barrier_eV": {"r²SCAN+rVV10": 0.33, "rev-vdW-DF2": 0.41, "optB88-vdW": 0.48, "spread": "0.15 eV (45%)"}, "top_eV": {"r²SCAN+rVV10": -0.92, "rev-vdW-DF2": -0.59, "optB88-vdW": -0.6, "spread": "0.33 eV (36%)"}, "vibrations": "calculated", "log10_prefactor_per_second_at_250_C": 13.1, "notes_on_the_results": {"doubts": ["Its reaction energy is that of a lower form of the product, to which no way was calculated."]}}, "log10_rate_of_the_fastest_reaction_per_site_per_second": {"r²SCAN+rVV10": [5.4, 5.4, 5.3], "rev-vdW-DF2": [5.4, 5.4, 5.3], "optB88-vdW": [5.4, 5.4, 5.3], "spread": [0.0, 0.0, 0.0]}, "other_reactions": [{"equation": "BuSH → SH* + C₄H₉*", "doubts": ["Some of these results are doubtful; see the notes after them."], "notes_on_the_results": {"doubts": ["Its reaction energy is that of a lower form of the product, to which no way was calculated."]}}]}, "SiO₂": {"cell": "1.45 nm², 101 atoms before the gas, 1×1 k-points and 540 eV", "whole_molecule": {"held_by": "2 hydrogen bonds between its S and the face's H", "shortest_distances_Å": {"its S to the face's H": 2.17}, "bader_charge_of_the_bound_molecule_e": 0.09, "binding_energy_eV": {"r²SCAN+rVV10": -0.94, "rev-vdW-DF2": -0.9, "optB88-vdW": -1.14, "HSE06-D3(BJ)": -1.03, "ωB97M-V": -0.94, "spread": "0.24 eV (26%)"}, "vibrations": "calculated", "desorption": {"log10_prefactor_per_second_at_250_C": 17.4, "log10_rate_constant_per_second": {"r²SCAN+rVV10": [7.6, 9.5, 10.8], "rev-vdW-DF2": [8.1, 9.9, 11.1], "optB88-vdW": [5.2, 7.5, 9.1], "HSE06-D3(BJ)": [6.5, 8.6, 10.0], "ωB97M-V": [7.6, 9.5, 10.8], "spread": [2.9, 2.4, 2.0]}}}, "fastest_reaction_by_r²SCAN+rVV10_at_250_C": {"equation": "OH* + BuSH → SBu* + H₂O", "sort": "condensation of its S–H with the face's O–H group", "lengths_at_its_top_Å": {"S–H, parting": 1.68, "Si–O, parting": 1.74, "H–O, forming": 1.16, "Si–S, forming": 2.47}, "barrier_eV": {"r²SCAN+rVV10": 1.61, "rev-vdW-DF2": 1.58, "optB88-vdW": 1.62, "HSE06-D3(BJ)": 1.64, "ωB97M-V": 1.73, "spread": "0.15 eV (9%)"}, "top_eV": {"r²SCAN+rVV10": 0.67, "rev-vdW-DF2": 0.68, "optB88-vdW": 0.47, "HSE06-D3(BJ)": 0.61, "ωB97M-V": 0.79, "spread": "0.32 eV (48%)"}, "desorption_barrier_of_the_by_product_eV": {"r²SCAN+rVV10": 0.2, "rev-vdW-DF2": 0.06, "optB88-vdW": 0.13, "HSE06-D3(BJ)": 0.06, "ωB97M-V": 0.17, "spread": "0.14 eV (70%)"}, "vibrations": "calculated", "log10_prefactor_per_second_at_250_C": 11.9}, "log10_rate_of_the_fastest_reaction_per_site_per_second": {"r²SCAN+rVV10": [-8.5, -7.0, -5.9], "rev-vdW-DF2": [-8.6, -7.1, -6.0], "optB88-vdW": [-6.6, -5.1, -4.3], "HSE06-D3(BJ)": [-7.8, -6.4, -5.4], "ωB97M-V": [-10.0, -8.1, -6.9], "spread": [3.4, 3.0, 2.6]}, "other_reactions": [{"equation": "BuSH → SBu* + H*, by S–H scission, opening one of the face's Si–O bonds", "notes_on_the_results": {"doubts": ["At 250 °C its product mostly falls back.", "A path with a saddle 0.12 eV lower was passed over, for its poorer product or its other stages."]}}]}}, "inhibitor_layers": {"Cu(100)": {"form": "a layer of C₄H₉S from BuSH, held by S–Cu bonds (BuSH → C₄H₉S* + ½ H₂)", "molecules_in_the_cell": 6, "molecules_per_nm2": 5.9, "height_Å": 7.5, "bonds_to_the_face": {"S–Cu": {"for_each_molecule": 3.7, "mean_Å": 2.34}}, "share_of_the_face_hidden_from_above": 1.0, "widest_opening_from_above_Å": 0.0, "widest_opening_with_one_missing_Å": 1.7, "energy_of_adding_the_first_eV": {"r²SCAN+rVV10": -2.09, "rev-vdW-DF2": -1.68, "optB88-vdW": -1.7, "spread": "0.41 eV (20%)"}, "loss_by_heat": {"equation": "C₄H₉S* → C₄H₉* + S*", "doubts": ["Some of these results are doubtful; see the notes after them."], "top_eV": {"r²SCAN+rVV10": 0.79, "rev-vdW-DF2": 0.89, "optB88-vdW": 0.89, "spread": "0.10 eV (13%)"}, "reaction_energy_eV": {"r²SCAN+rVV10": 0.3, "rev-vdW-DF2": 0.44, "optB88-vdW": 0.5, "spread": "0.20 eV (67%)"}, "vibrations": "calculated and estimated", "log10_rate_of_crossing_its_top_per_molecule_per_second": {"r²SCAN+rVV10": [4.6, 6.3, 7.4], "rev-vdW-DF2": [3.3, 5.3, 6.6], "optB88-vdW": [3.3, 5.2, 6.6], "spread": [1.3, 0.8]}, "notes_on_the_results": {"doubts": ["By r²SCAN+rVV10 at 250 °C its product mostly falls back, so its rate of crossing is an upper limit on its decomposing by this path.", "In C₄H₉S* → C₄H₉* + S* nothing was followed to the gas. Its products were reached by no joined path, and may still lie far above their lowest places. So the molecule may decompose nearly as fast as it crosses that top.", "Its reaction energy is that of a lower form of the product, to which no way was calculated.", "The layer is crowded, in that its weakest molecule gains 0.6 eV less than a lone one in r²SCAN+rVV10. Any one molecule's loss can relieve that, so a fast loss may only thin the layer."]}}}, "SiO₂": {"form": "a layer of C₄H₉S from BuSH, held by S–Si bonds, in place of some of the face's OH (BuSH + OH* → C₄H₉S* + H₂O)", "molecules_in_the_cell": 5, "molecules_per_nm2": 3.4, "height_Å": 3.5, "bonds_to_the_face": {"S–Si": {"for_each_molecule": 1.0, "mean_Å": 2.11}}, "share_of_the_face_hidden_from_above": 0.94, "widest_opening_from_above_Å": 1.6, "widest_opening_with_one_missing_Å": 2.4, "face's_protons_left_in_the_cell": {"O–H": 1}, "energy_of_adding_the_first_eV": {"r²SCAN+rVV10": 0.24, "rev-vdW-DF2": 0.19, "optB88-vdW": 0.06, "HSE06-D3(BJ)": 0.06, "ωB97M-V": 0.2, "spread": "0.18 eV (75%)"}, "notes_on_the_results": {"doubts": ["By r²SCAN+rVV10 this form wouldn't be taken up in 100 s at 100 Pa and then stay for a second, between 100 and 300 °C, so the layer may not form.", "At 200 °C, with the inhibitor at 100 Pa and what it gives off at 0.1 Pa, this layer's free energy is about 1.7 eV a cell above that of the clean face, by r²SCAN+rVV10 and a lone molecule's thermal terms. So it would fill only with more of the inhibitor, or less of that gas."]}}}, "precursor_on_a_full_layer": {"Cu(100)": {"note": "These take the layer as given, though r²SCAN+rVV10 doesn't show it to stay at 150 or 250 or 350 °C.", "cell": "1.01 nm², with 148 atoms in the slab and its layer, 2×2 k-points and a cutoff of 540 eV", "not_searched": ["The clean face's reaction Ru(tmm)(CO)₃ → C₇H₅O₃Ru* + H*, by C–H scission wasn't searched here."], "whole_molecule": {"held_by": "no bond or hydrogen bond, going by distances", "shortest_distances_Å": {"its C to an inhibitor's H": 2.74}, "height_of_its_Ru_above_the_undisturbed_layer's_highest_heavy_atom_Å": 3.4, "bader_charge_of_the_bound_molecule_e": -0.01, "binding_energy_eV": {"r²SCAN+rVV10": -0.38, "rev-vdW-DF2": -0.29, "optB88-vdW": -0.48, "spread": "0.19 eV (50%)"}, "vibrations": "estimated", "desorption": {"log10_rate_constant_per_second": {"r²SCAN+rVV10": ["at once", "at once", "at once"], "rev-vdW-DF2": ["at once", "at once", "at once"], "optB88-vdW": ["at once", "at once", "at once"]}}}, "fastest_reaction_by_r²SCAN+rVV10_at_250_C": {"equation": "Ru(tmm)(CO)₃ → Ru(tmm)(CO)₂* + CO*", "doubts": ["Its way in between the inhibitors wasn't followed all the way from the gas, and may have a higher point.", "Some of these results are doubtful; see the notes after them."], "sort": "scission of its Ru–CO bond", "lengths_at_its_top_Å": {"Ru–C, parting": 2.76}, "vibrations": "estimated", "log10_prefactor_per_second_at_250_C": 14.3, "notes_on_the_results": {"doubts": ["By r²SCAN+rVV10 at 250 °C its product mostly falls back, so its rate rests on the assumed further step, and would be higher if that is quicker.", "Its saddle wasn't followed down to the reactants and the products.", "Its product has a CuRuC₇H₆O₃ with no bond to the face or the layer. Whether that would stay wasn't calculated.", "The search drew one of the face's own Cu atoms 8.6 Å up, and the energies include that. No barrier to that was calculated.", "The search drew one of the face's own Cu atoms 9.9 Å up in the products, and the energies include that. No barrier to that was calculated."]}}}, "SiO₂": "It wasn't calculated, since this layer isn't shown to stay at any of these temperatures, by any of the methods."}, "precursor_on_a_layer_with_one_molecule_missing": {"Cu(100)": {"note": "These take the layer as given, though r²SCAN+rVV10 doesn't show it to stay at 150 or 250 or 350 °C.", "cell": "1.01 nm², with 134 atoms in the slab and its layer, 2×2 k-points and a cutoff of 540 eV", "not_searched": ["No attack on the inhibitor was searched, since none of the usual sorts suits it and this precursor.", "The clean face's reaction Ru(tmm)(CO)₃ → C₇H₅O₃Ru* + H*, by C–H scission wasn't searched here."], "whole_molecule": {"held_by": "no bond or hydrogen bond, going by distances", "shortest_distances_Å": {"its O to an inhibitor's H": 2.58}, "height_of_its_Ru_above_the_undisturbed_layer's_highest_heavy_atom_Å": 2.2, "bader_charge_of_the_bound_molecule_e": -0.02, "binding_energy_eV": {"r²SCAN+rVV10": -0.44, "rev-vdW-DF2": -0.32, "optB88-vdW": -0.54, "spread": "0.22 eV (50%)"}, "vibrations": "estimated", "desorption": {"log10_rate_constant_per_second": {"r²SCAN+rVV10": ["at once", "at once", "at once"], "rev-vdW-DF2": ["at once", "at once", "at once"], "optB88-vdW": [12.4, "at once", "at once"]}}}, "fastest_reaction_by_r²SCAN+rVV10_at_250_C": {"equation": "Ru(tmm)(CO)₃ → Ru(tmm)(CO)₂* + CO*", "doubts": ["Some of these results are doubtful; see the notes after them."], "sort": "scission of its Ru–CO bond", "lengths_at_its_top_Å": {"Ru–C, parting": 3.13}, "vibrations": "from the clean face and estimated", "log10_prefactor_per_second_at_250_C": 13.9, "notes_on_the_results": {"doubts": ["By r²SCAN+rVV10 at 250 °C its product mostly falls back, so its rate rests on the assumed further step, and would be higher if that is quicker, as when its parts move apart on the metal or one of them desorbs.", "Its product is a neutral RuC₇H₆O₃ with no bond to the face or the layer, which could desorb. That wasn't calculated, so its rate isn't that of anything's staying, and leaves out any escape before that product falls back.", "The search met a form of the layer that lies 0.16 eV below the one that it was given, and its energies count from that."]}}, "log10_rate_of_the_fastest_reaction_per_site_per_second": {"r²SCAN+rVV10": [-29.4, -26.3, -24.1], "rev-vdW-DF2": [-30.6, -27.3, -24.9], "optB88-vdW": [-26.4, -23.9, -22.1], "spread": [4.2, 3.4, 2.8]}, "notes_on_the_results": {"doubts": ["The search met a form of the layer that lies 0.16 eV below the one that it was given, and its energies count from that."]}}, "SiO₂": "It wasn't calculated, since this layer isn't shown to stay at any of these temperatures, by any of the methods."}, "comparison": {"about": "These are calculated steps on ideal slabs, and no forecast of whether or where a film grows, even where the methods agree. A rule that we built on such steps called 22 of 50 published cases of selective deposition rightly (44%), where always saying “no selectivity” gets 25. What follows comes from the same states as the rates above. The precursor's uptake is how often an empty site gains it for at least a second. Where the bound molecule stays that long, every collision is assumed to count, less any that a calculated saddle before that state turns back. Otherwise it's the collisions times the chance of its likeliest reaction that leaves its central atom there. It has a range where a product can fall back or carry that atom off, or where the whole molecule, if it ignored its neighbours, would fill most sites but leaves within a second, as the further step that uses that state up takes a second or no time. Where r²SCAN+rVV10 has a by-product leave within that second, its calculated exit is the further step, and gives no range. By our own criterion the inhibitor stays where a lone molecule takes the layer's form within 100 s at 100 Pa, and then can't return to the gas within a second. A form that loses an H to a metal, or an acidic one to a bare metallic nitride's N or a metal's adsorbed O (whose hop to the metal is assumed), stays instead unless it's over 0.2 eV uphill in free energy, with that H adsorbed or gone as H₂ at 0.1 Pa, and always where we lack the H's energy. The layer is then taken to be complete, unless heat removes one of its molecules, or takes one over the top of a scission on a metal (other than a β hydrogen's), within a second, which may only thin it, and the precursor then has no rate. Nor has it where a form that wouldn't last crosses such a top, or loses one of two fragments other than H, sooner than it returns to the gas. Otherwise, where no form stays the surface is taken to be clean, though a few molecules may still break there, and where only another form does, whose layer wasn't calculated, the precursor has no rate. A layer is full by our own cut-off on what a further molecule gains, and a missing molecule's site is as it was before the inhibitor came. Further bonds, cross-links and reactions of a molecule's leftover ligands are left out, and only a few sorts of loss were searched. A form that has given off a by-product is assumed not to return, though on a hydroxylated oxide it might, by taking a neighbouring OH's proton.", "the_inhibitor's_fate": {"Cu(100)": {"r²SCAN+rVV10": ["thins or decomposes", "thins or decomposes", "thins or decomposes"], "rev-vdW-DF2": ["thins or decomposes", "thins or decomposes", "thins or decomposes"], "optB88-vdW": ["thins or decomposes", "thins or decomposes", "thins or decomposes"]}, "SiO₂": {"r²SCAN+rVV10": ["reacts too slowly to stay", "reacts too slowly to stay", "reacts too slowly to stay"], "rev-vdW-DF2": ["reacts too slowly to stay", "reacts too slowly to stay", "reacts too slowly to stay"], "optB88-vdW": ["reacts too slowly to stay", "reacts too slowly to stay", "reacts too slowly to stay"], "HSE06-D3(BJ)": ["reacts too slowly to stay", "reacts too slowly to stay", "reacts too slowly to stay"], "ωB97M-V": ["reacts too slowly to stay", "reacts too slowly to stay", "reacts too slowly to stay"]}}, "log10_of_the_precursor's_uptake_on_Cu(100)_over_that_on_SiO₂": {"without the inhibitor": {"r²SCAN+rVV10": [7.6, 8.0, "6.8 to 9.4"], "rev-vdW-DF2": [8.3, "4.9 to 9.3", "2.3 to 10.2"], "optB88-vdW": [4.3, "1.9 to 5.9", "-0.2 to 7.3"], "spread": [4.0, 6.1, 7.0]}}, "at_250_C": {"the inhibitor": "By r²SCAN+rVV10, on Cu(100) the inhibitor thins or decomposes, and on SiO₂ it reacts too slowly to stay. On Cu(100) heat breaks up a better-held molecule of the layer in very roughly 10^-6 s (C₄H₉S* → C₄H₉* + S*, +0.3 eV), though its fragments may rejoin. What that leaves can differ from the calculated gap.", "without the inhibitor": "By r²SCAN+rVV10, on Cu(100) the precursor binds by 2.1 eV and stays, and is assumed to be taken up at every collision, which is an upper limit, as any barrier on its way in is left out. On Cu(100) its bound state already has a bond far longer than in the gas, and so is partly reacted. On SiO₂ the precursor is taken up by reacting (O–H* + Ru(tmm)(CO)₃ → O–Ru(CO)₃(tmm·H)*), at about 10^-4 s⁻¹. Its calculated uptake is at least tenfold faster on Cu(100) by all 3 methods."}}, "run_times": {"about": "Measured hours of all the calculations that this pair draws on, most of which other records share. A card is a GPU.", "programs": ["dft", "dft", "PET-MAD-S 1.6.0", "dft-python", "simple-dftd3 1.7"], "r²SCAN+rVV10": {"core_hours": 1922.47}, "rev-vdW-DF2": {"core_hours": 148.88}, "optB88-vdW": {"core_hours": 160.2}, "HSE06-D3(BJ)": {"core_hours": 1.42, "card_hours": 0.14}, "ωB97M-V": {"core_hours": 5.22, "card_hours": 0.27}, "searches, and other runs": {"core_hours": 662.34, "card_hours": 0.24}}}